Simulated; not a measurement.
{"formula": "Rb4TlBr5", "space_group": "I4/m", "property": "spin–orbit splittings at the band edges", "method": {"name": "r²SCAN with spin–orbit coupling", "program": "dft", "known_error": "In our tests on 11 semiconductors with no atom heavier than tellurium, r²SCAN's split-off energies were typically 5% under the measured ones (in Carrier and Wei, arXiv:cond-mat/0403409), while its gaps are usually too narrow, and its spin splittings have had only one test against measurement (Sakano et al., arXiv:1205.3005)."}, "notes": ["The bands, and so the gap, were made self-consistent with spin–orbit coupling, with no atom moved.", "The crystal has an inversion, which with time reversal keeps every level twofold, so no band's spins are split.", "Coordinates of k are in the reciprocal axes of the conventional cell.", "The remaining notes are on the crystal's structure and ground state.", "Without spin–orbit coupling, the gap in r²SCAN+rVV10 of a halide of Tl or Pb is typically about 10% too narrow.", "With spin–orbit coupling a gap in r²SCAN+rVV10 is usually too narrow, so it needn't be nearer the real one than the gap without."], "structure": {"cell": {"a": 10.742, "c": 6.793}, "sites": [["Rb", "8h", 0.201, 0.4008, 0], ["Tl", "2a", 0, 0, 0], ["Br", "2b", 0, 0, 0.5], ["Br", "8h", 0.0978, 0.7045, 0]], "relaxed_in": "r²SCAN+rVV10", "starting_structure": "a calculated one from the Alexandria database"}, "values": {"r²SCAN_gap_without_the_coupling_eV": 4.21, "r²SCAN_gap_with_the_coupling_eV": 3.74, "valence_top_at": "zone-boundary point k = (0.5, 0.5, 0.5)", "conduction_bottom_at": "zone-boundary point k = (0.5, 0.5, 0.5)", "valence_spin_splitting_meV": 0, "valence_spin_splitting_coefficient_α_eV_Å": 0, "conduction_spin_splitting_meV": 0, "conduction_spin_splitting_coefficient_α_eV_Å": 0}, "ground_state": {"method": "r²SCAN+rVV10", "program": "dft", "energy_above_hull_meV_per_atom": 10, "magnetic_order": "none"}, "notes_on_the_results": {"notes": ["Without the coupling, the conduction edge at the zone-boundary point k = (0.5, 0, 0.5) has three levels within 714 meV. With it, the second pair of levels there lies 1.01 eV higher than the first, and the third 1.31 eV higher. The closest fit to one threefold level has a split-off energy of 996 meV. That doesn't count as a value, since levels so far apart may be unrelated, and fit by chance.", "Without the coupling, the valence edge isn't a threefold level that lies clear of the other bands, so it gets no split-off energy."]}, "run_times": {"this_property": ["r²SCAN single point, 2 runs (10 atoms): 10 s (32 k-points) and 15 s (96 k-points) on 4 vCPUs (Intel Xeon).", "r²SCAN single point with band energies, 2 runs (10 atoms, 32 k-points): 20 s (bands at 37 k-points) and 28 s (bands at 43 k-points) on 4 vCPUs (Intel Xeon).", "r²SCAN+SOC single point with band energies (10 atoms, 32 k-points, with a search for the band edges over many further k-points): 23 s on 16 vCPUs (Intel Xeon).", "Together these used 11 vCPU-minutes."]}}